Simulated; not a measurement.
{"material": "amorphous SiO₂/largely crystalline HfO₂ with an oxide layer of 50% Nb and 50% W", "family": "dipole layers between amorphous silica and largely crystalline hafnia", "design": {"dopant": "W", "codopant": "Nb", "share": 50}, "added_cations_1e14_per_cm2": {"Nb": 3.63, "W": 3.63}, "method": "Learned potentials made this structure. NEP89 quenched the two films, and PET-MAD relaxed them, and then, with every mass set to 25 u, melted the middle of the stack at 5000 K, held it at 3200 K for 4.5 ps, cooled it to 1400 K in 9 ps and then to 100 K, and relaxed it. r²SCAN at 500 eV (PAW, Γ point, dipole correction) then relaxed it for up to 12 steps, towards 0.12 eV/Å. Atoms tagged 0 stayed where the potentials put them, and those tagged 2 moved as one body. The undoped stacks' and crystalline oxides' values were calculated beforehand in the DFT code, with the same PAW files. A threshold shift is the vacuum step of a blank, which is the same stack with a layer of HfO₂, less this stack's.", "check_against_measurements": "This method missed its check: for six elements, differences between mean shifts were 0.32 V off, where 0.25 was allowed and predicting no change gives 0.44. That supports a large change's direction, and not its size. The other quantities are unchecked. No measured shift was compared for Nb. No measured shift was compared for W.", "limits": "There is no silicon channel, gate metal or fixed charge, and the layer was put at the interface by hand. The potentials have no explicit long-range electrostatics. PET-MAD's energies favour large dipoles more than r²SCAN's do, so it probably exaggerates differences between layers. The slab's free faces can set its gap. The melt's height is fixed by an assumed volume for each oxide, which the added thickness mostly repeats.", "note": "This is one small glass. Its step scatters from glass to glass by 0.6 to 1.2 V, depending on the layer, so only the mean of many is a prediction. A state's shares are as the DFT code divides it among the atoms, and another division would give other shares.", "zero_of_the_shifts": "The blank only adds HfO₂ to HfO₂, which should shift nothing, yet its vacuum step lies 0.26 ± 0.05 V from that of the stack with no layer, for an unknown cause. So the zero of these shifts is unsure by about that much, and those from the blank were mostly more negative than the measured ones. This layer's mean shift is negative from the blank and positive from the stack with no layer, so the calculation doesn't show which way it moves a threshold.", "threshold_shift_of_all_cells_V": {"mean": -0.251, "standard_error": 0.067, "cells": 125, "mean_from_the_stack_with_no_layer": 0.015}, "r2SCAN": {"vacuum_step_hafnia_less_silica_eV": -1.105, "slab_gap_eV": 2.545, "highest_filled_state_shares": {"O": 0.95, "Si": 0.0, "Hf": 0.05, "Nb": 0.0, "W": 0.0}, "lowest_empty_state_shares": {"O": 0.38, "Si": 0.0, "Hf": 0.03, "Nb": 0.01, "W": 0.58}, "threshold_shift_V": 0.099, "largest_force_left_eV_per_angstrom": 0.111, "dopants": {"Nb": {"effective_coordination_number": 4.67, "oxygen_bond_angstrom": 1.912, "share_of_its_oxygens_on_Si": 0.29, "share_of_its_oxygens_on_Hf": 0.41}, "W": {"effective_coordination_number": 4.51, "oxygen_bond_angstrom": 1.83, "share_of_its_oxygens_on_Si": 0.18, "share_of_its_oxygens_on_Hf": 0.35}}, "Si_O_Si_bridges": 43, "oxygens_on_one_Si": 10, "O_O_bonds": 0}, "structure_from_the_learned_potentials": {"cell_angstrom": [10.5, 10.5, 30.0], "elements": "O Si O Si O O O O O O Si O Si O O O O Si O Si O O O Si O O Si O O O O Si Si Si O O Si O Si O O O O O O O Si Si Si O Si O Si Si O Si O O O O Si O Si Si O O O O O O Si O O Hf O O Hf Hf Hf Hf O Hf O O Hf O Hf Hf Hf Hf O Hf O O O Hf O O Hf Hf O O O O O O O O O O O Hf Hf O O O O O Hf O Hf Hf O Hf Hf O O O Hf O O O O O O O Hf O O O O O O O O O Nb W O O O O O W W O O O O O O O O O O O O Nb O Nb W O O Nb", "tags": "011100111010010010100100011001100000111000110001110100000111101111111011211212222112122221111221122112222122121211212221211211122221121111121211111111111111111111111111111111", "positions_angstrom": [[3.092, 1.121, 7.511], [0.483, 9.447, 10.585], [5.399, 6.025, 9.568], [5.737, 6.505, 11.076], [2.183, 6.984, 5.72], [3.866, 6.94, 7.761], [1.948, 2.202, 9.545], [0.05, 7.941, 10.13], [6.984, 10.16, 11.926], [9.058, 6.115, 8.429], [2.36, 10.433, 12.859], [5.565, 9.463, 7.353], [1.804, 0.98, 8.477], [0.16, 5.352, 10.237], [3.583, 2.873, 5.697], [0.832, 9.074, 6.358], [7.608, 1.152, 9.84], [8.568, 6.41, 6.919], [1.483, 10.173, 9.483], [7.041, 9.083, 7.914], [3.903, 4.361, 7.994], [0.625, 6.498, 20.016], [1.005, 6.893, 8.032], [4.42, 4.039, 6.48], [9.868, 6.897, 6.029], [7.178, 5.976, 11.541], [7.481, 4.407, 11.829], [9.535, 0.22, 5.35], [8.294, 2.97, 7.98], [0.974, 3.393, 11.77], [5.518, 8.053, 11.415], [8.001, 0.454, 5.883], [0.483, 0.132, 6.085], [3.167, 1.306, 5.906], [6.786, 10.088, 5.145], [8.024, 4.979, 6.296], [3.197, 5.183, 11.509], [10.02, 6.89, 16.865], [10.167, 8.573, 16.885], [7.524, 7.674, 7.161], [7.779, 2.079, 5.704], [0.487, 0.898, 7.532], [7.297, 9.069, 9.518], [5.068, 8.33, 20.813], [7.997, 10.326, 7.412], [5.934, 3.531, 6.687], [3.774, 6.914, 6.116], [8.154, 2.636, 9.555], [2.19, 2.558, 11.11], [1.295, 9.492, 12.025], [7.532, 3.424, 6.628], [4.649, 5.734, 12.011], [3.947, 5.738, 8.867], [5.308, 9.598, 5.756], [4.627, 8.132, 5.404], [0.841, 7.464, 6.508], [4.285, 0.281, 5.338], [7.188, 3.618, 10.43], [6.596, 3.835, 13.05], [9.497, 10.134, 10.791], [7.882, 10.227, 10.547], [4.343, 5.45, 5.652], [10.432, 6.591, 9.229], [2.002, 10.416, 16.044], [9.656, 2.861, 10.088], [2.317, 5.779, 12.723], [3.42, 3.6, 11.272], [2.85, 5.816, 10.046], [3.569, 9.952, 16.376], [1.712, 0.873, 5.274], [10.2, 4.04, 11.057], [5.476, 6.561, 19.084], [3.724, 3.071, 22.848], [4.026, 3.042, 20.763], [5.17, 10.131, 18.914], [8.924, 8.317, 24.803], [6.426, 1.242, 19.37], [10.221, 3.066, 24.431], [2.31, 8.319, 23.33], [4.973, 3.067, 24.432], [6.445, 10.067, 23.04], [5.048, 4.814, 18.081], [7.709, 8.192, 21.103], [8.974, 6.566, 22.845], [8.978, 9.983, 20.75], [8.924, 1.319, 24.802], [10.221, 6.566, 24.43], [10.222, 10.066, 24.432], [7.558, 1.317, 23.327], [4.076, 6.431, 20.719], [2.084, 7.772, 18.115], [1.331, 4.624, 19.534], [5.044, 4.778, 21.019], [8.973, 10.065, 22.845], [3.675, 8.32, 24.806], [8.891, 3.155, 20.572], [8.877, 8.902, 15.882], [3.675, 4.823, 24.807], [2.309, 4.82, 23.331], [6.449, 8.329, 19.306], [4.571, 7.657, 13.997], [0.865, 4.817, 24.853], [3.675, 1.32, 24.805], [8.925, 4.818, 24.803], [1.196, 6.569, 23.042], [5.352, 3.026, 19.081], [8.975, 3.067, 22.844], [6.118, 8.316, 24.851], [2.583, 8.296, 21.188], [6.446, 3.066, 23.042], [8.21, 7.033, 18.848], [4.972, 10.066, 24.432], [1.566, 1.34, 19.196], [10.17, 8.393, 21.144], [6.117, 1.316, 24.853], [7.082, 4.958, 17.937], [1.196, 3.067, 23.043], [1.196, 10.069, 23.043], [7.559, 4.817, 23.327], [7.912, 1.4, 21.115], [2.308, 1.318, 23.331], [9.159, 6.64, 20.684], [7.814, 6.064, 15.808], [7.558, 8.317, 23.328], [1.137, 8.592, 19.747], [6.565, 1.098, 17.183], [6.192, 8.511, 17.171], [3.724, 10.068, 22.847], [4.972, 6.566, 24.431], [6.445, 6.566, 23.04], [3.724, 6.57, 22.847], [8.105, 4.872, 21.206], [2.015, 6.712, 15.229], [0.867, 8.317, 24.855], [1.262, 4.845, 17.496], [2.611, 1.332, 21.161], [3.923, 10.055, 20.727], [10.093, 9.001, 18.402], [2.477, 4.779, 21.234], [0.867, 1.316, 24.855], [2.536, 10.078, 19.281], [6.117, 4.816, 24.853], [9.379, 1.118, 16.511], [5.154, 1.254, 20.952], [7.428, 2.553, 15.152], [2.451, 1.297, 12.025], [5.643, 9.194, 12.953], [5.653, 3.279, 14.624], [7.659, 10.061, 19.27], [5.926, 9.953, 14.789], [4.287, 4.491, 14.253], [4.079, 5.876, 16.486], [9.538, 4.869, 19.131], [8.697, 5.594, 17.612], [8.186, 2.274, 16.792], [9.061, 4.34, 12.165], [9.749, 6.968, 13.87], [8.096, 2.452, 18.757], [3.913, 9.884, 12.758], [9.129, 3.905, 16.776], [0.296, 2.924, 20.125], [1.629, 1.032, 17.158], [5.444, 3.638, 16.395], [4.82, 1.828, 14.338], [0.948, 9.172, 16.127], [7.185, 7.971, 13.638], [0.157, 0.256, 20.146], [2.306, 6.296, 17.084], [3.222, 5.577, 18.952], [3.508, 6.221, 14.207], [8.417, 7.455, 14.801], [1.998, 0.219, 14.416], [2.705, 3.02, 19.174], [5.447, 10.04, 16.576]]}, "structure_after_r2SCAN": {"cell_angstrom": [10.5, 10.5, 30.0], "elements": "O Si O Si O O O O O O Si O Si O O O O Si O Si O O O Si O O Si O O O O Si Si Si O O Si O Si O O O O O O O Si Si Si O Si O Si Si O Si O O O O Si O Si Si O O O O O O Si O O Hf O O Hf Hf Hf Hf O Hf O O Hf O Hf Hf Hf Hf O Hf O O O Hf O O Hf Hf O O O O O O O O O O O Hf Hf O O O O O Hf O Hf Hf O Hf Hf O O O Hf O O O O O O O Hf O O O O O O O O O Nb W O O O O O W W O O O O O O O O O O O O Nb O Nb W O O Nb", "tags": "011100111010010010100100011001100000111000110001110100000111101111111011211212222112122221111221122112222122121211212221211211122221121111121211111111111111111111111111111111", "positions_angstrom": [[3.092, 1.121, 7.511], [0.497, 9.411, 10.549], [5.43, 5.967, 9.52], [5.812, 6.45, 11.012], [2.183, 6.984, 5.72], [3.866, 6.94, 7.761], [1.961, 2.207, 9.515], [0.048, 7.901, 10.126], [7.007, 10.143, 11.887], [9.058, 6.115, 8.429], [2.432, 10.351, 12.756], [5.565, 9.463, 7.353], [1.804, 0.98, 8.477], [0.226, 5.288, 10.164], [3.583, 2.873, 5.697], [0.832, 9.074, 6.358], [7.648, 1.123, 9.817], [8.568, 6.41, 6.919], [1.489, 10.156, 9.455], [7.041, 9.083, 7.914], [3.903, 4.361, 7.994], [0.726, 6.255, 19.797], [1.005, 6.893, 8.032], [4.42, 4.039, 6.48], [9.868, 6.897, 6.029], [7.268, 5.945, 11.454], [7.593, 4.388, 11.754], [9.535, 0.22, 5.35], [8.294, 2.97, 7.98], [1.063, 3.346, 11.737], [5.574, 7.993, 11.318], [8.001, 0.454, 5.883], [0.483, 0.132, 6.085], [3.167, 1.306, 5.906], [6.786, 10.088, 5.145], [8.024, 4.979, 6.296], [3.289, 5.103, 11.492], [10.188, 6.696, 16.655], [10.286, 8.38, 16.702], [7.524, 7.674, 7.161], [7.779, 2.079, 5.704], [0.487, 0.898, 7.532], [7.329, 9.045, 9.503], [5.186, 8.114, 20.555], [7.997, 10.326, 7.412], [5.934, 3.531, 6.687], [3.774, 6.914, 6.116], [8.213, 2.593, 9.535], [2.275, 2.512, 11.072], [1.329, 9.433, 11.966], [7.532, 3.424, 6.628], [4.752, 5.661, 11.978], [3.947, 5.738, 8.867], [5.308, 9.598, 5.756], [4.627, 8.132, 5.404], [0.841, 7.464, 6.508], [4.285, 0.281, 5.338], [7.262, 3.596, 10.381], [6.732, 3.789, 12.968], [9.523, 10.104, 10.774], [7.916, 10.2, 10.524], [4.343, 5.45, 5.652], [10.44, 6.561, 9.219], [2.093, 10.259, 15.886], [9.723, 2.796, 10.06], [2.431, 5.63, 12.734], [3.524, 3.533, 11.2], [2.892, 5.802, 10.074], [3.655, 9.78, 16.188], [1.712, 0.873, 5.274], [10.294, 3.982, 11.006], [5.582, 6.318, 18.85], [3.847, 2.832, 22.597], [4.144, 2.823, 20.527], [5.259, 9.936, 18.66], [9.047, 8.078, 24.552], [6.554, 1.032, 19.145], [10.344, 2.827, 24.18], [2.433, 8.079, 23.079], [5.096, 2.827, 24.182], [6.568, 9.827, 22.79], [5.162, 4.574, 17.84], [7.815, 7.939, 20.843], [9.096, 6.326, 22.594], [9.083, 9.742, 20.495], [9.047, 1.08, 24.552], [10.344, 6.326, 24.18], [10.345, 9.826, 24.181], [7.681, 1.077, 23.076], [4.188, 6.204, 20.473], [2.19, 7.56, 17.919], [1.445, 4.405, 19.28], [5.158, 4.557, 20.783], [9.096, 9.826, 22.594], [3.798, 8.08, 24.555], [9.005, 2.923, 20.319], [8.986, 8.733, 15.726], [3.798, 4.584, 24.556], [2.432, 4.58, 23.08], [6.561, 8.08, 19.051], [4.778, 7.527, 13.937], [0.988, 4.578, 24.602], [3.798, 1.08, 24.554], [9.048, 4.579, 24.553], [1.319, 6.329, 22.791], [5.472, 2.815, 18.854], [9.098, 2.828, 22.594], [6.241, 8.076, 24.6], [2.714, 8.042, 20.945], [6.569, 2.827, 22.791], [8.321, 6.821, 18.571], [5.095, 9.826, 24.181], [1.667, 1.131, 19.016], [10.27, 8.155, 20.918], [6.24, 1.077, 24.603], [7.184, 4.763, 17.648], [1.318, 2.828, 22.793], [1.319, 9.829, 22.792], [7.682, 4.577, 23.076], [8.022, 1.168, 20.86], [2.431, 1.079, 23.08], [9.254, 6.406, 20.435], [7.972, 5.906, 15.55], [7.681, 8.078, 23.077], [1.251, 8.359, 19.549], [6.677, 0.891, 16.979], [6.255, 8.262, 16.942], [3.847, 9.829, 22.596], [5.095, 6.327, 24.18], [6.568, 6.327, 22.789], [3.847, 6.33, 22.596], [8.224, 4.634, 20.952], [2.182, 6.648, 15.06], [0.99, 8.078, 24.604], [1.347, 4.624, 17.245], [2.728, 1.11, 20.922], [4.048, 9.831, 20.48], [10.195, 8.8, 18.224], [2.6, 4.554, 20.98], [0.99, 1.077, 24.604], [2.629, 9.852, 19.072], [6.24, 4.576, 24.602], [9.5, 0.918, 16.299], [5.268, 1.028, 20.715], [7.539, 2.268, 14.891], [2.554, 1.217, 11.928], [5.709, 9.11, 12.878], [5.744, 3.056, 14.411], [7.739, 9.824, 19.031], [6.071, 9.83, 14.67], [4.384, 4.251, 14.076], [4.166, 5.637, 16.227], [9.628, 4.657, 18.861], [8.81, 5.387, 17.34], [8.286, 2.06, 16.534], [9.163, 4.316, 12.108], [9.912, 6.903, 13.649], [8.197, 2.256, 18.514], [3.951, 9.744, 12.67], [9.229, 3.691, 16.508], [0.406, 2.719, 19.878], [1.709, 0.866, 16.992], [5.581, 3.376, 16.192], [4.928, 1.606, 14.053], [1.059, 9.003, 15.952], [7.335, 7.893, 13.432], [0.251, 0.057, 19.958], [2.374, 6.098, 16.868], [3.324, 5.357, 18.687], [3.731, 6.069, 14.146], [8.56, 7.34, 14.575], [2.052, 0.159, 14.296], [2.827, 2.804, 18.941], [5.527, 9.839, 16.447]]}, "run_times": ["melt and quench of 2 cells with the learned potential PET-MAD, 64 runs (174 atoms): 2,181 to 5,642 s each on 4 vCPUs (AMD EPYC, Intel Xeon).", "r²SCAN relaxation, 128 runs (174 atoms): 111 to 949 s each on 16 vCPUs (AMD EPYC, Intel Xeon).", "HSE06 single point, 4 runs (174 atoms): 442 to 530 s each on 16 vCPUs (AMD EPYC)."]}